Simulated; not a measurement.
{"formula": "CoRhAl2", "space_group": "Fm-3m", "property": "magnetic moments under pressure", "method": {"name": "r²SCAN, from cells of slightly less and more volume with the shape and atoms relaxed, at 0 K", "program": "dft", "known_error": "In our tests of r²SCAN on three strongly magnetic metals, the net moment's fall with pressure was within 12% of the measured one in two of them, but three times too small in YFe₂, and in 29 crystals whose d ln m/d ln V was 1 or more, another meta-GGA found no magnetic order in half, and typically differed by a factor of two in the rest."}, "notes": ["The remaining notes are on the crystal's structure and ground state.", "r²SCAN puts the magnetic metals Cr, Fe and Co too low in energy beside many of their compounds, so one that has been made can seem unstable, most of all where that element is among its competing phases.", "r²SCAN can give a metal moments that are too large, or that the real one lacks, and can choose the wrong order."], "caution": "The crystal's structure or ground state is in some doubt; see the notes after the results.", "values": {"log_moment_slope_with_log_volume": 3.01, "hydrostatic_bulk_modulus_GPa": 185}, "structure": {"cell": {"a": 5.841}, "sites": [["Co", "4a", 0, 0, 0], ["Rh", "4b", 0.5, 0.5, 0.5], ["Al", "8c", 0.25, 0.25, 0.25]], "relaxed_in": "r²SCAN", "starting_structure": "a calculated one from the Alexandria database"}, "ground_state": {"method": "r²SCAN", "program": "dft", "energy_above_hull_meV_per_atom": 18, "magnetic_order": "antiferromagnetic"}, "notes_on_the_results": {"notes": ["With 2% less and more volume (steps of 0.02 in ln V), and the shape and atoms relaxed, in the same magnetic order, the pressure changes by +3.87 and −3.53 GPa, which is a bulk modulus of 185 GPa.", "The integral of the spin density's size, which is 0.32 μB per atom, changes by −6.02% when squeezed and by +6.03% when stretched, so d ln m/d ln V is 3.01.", "The remaining notes are on the crystal's structure and ground state.", "Another structure of this formula, one from Alexandria in space group P4/mmm, lies 10 meV per atom below the crystal."]}, "run_times": {"this_property": ["r²SCAN relaxation in a fixed cell, 5 runs (8 atoms, 864 k-points, spin-polarised, 1 step): 7 to 14 s each on 16 vCPUs (Intel Xeon), summing to 53 s."]}}